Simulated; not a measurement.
{"formula": "ScF3", "space_group": "Pm-3m", "property": "shifts of the vibrations at Γ with pressure", "method": {"name": "harmonic modes at Γ, from force constants by perturbation theory in r²SCAN, in cells with 2% less and more volume, with the shape and atoms relaxed", "program": "The DFT code, with our own scripts for the modes and their slopes", "known_error": "In our tests on 14 insulators without moments, half of 62 measured slopes, all under 10 cm⁻¹ per GPa, were met within 0.4, and nine in ten within 1.1."}, "notes": ["A Grüneisen parameter is −d ln ν/d ln V, and a slope is that times the frequency over the bulk modulus, both at zero pressure and 0 K.", "In our tests, two codes' Grüneisen parameters differed by up to 0.15 for lines above 170 cm⁻¹, and mostly by up to 0.4 for those from 90 to 150, and none under 90 was compared. For a line near 90 cm⁻¹ that pressure softens fast, they were −5.9 and −4.4.", "Polar modes are taken at their transverse frequencies.", "Wavevectors q are in the reciprocal axes of the conventional cell.", "The remaining notes are on the crystal's structure and ground state.", "The gap of a halide in r²SCAN is typically 25 to 35% too narrow, by our tests."], "caution": "Some of these results are doubtful; see the notes after them.", "structure": {"cell": {"a": 4.03}, "sites": [["Sc", "1a", 0, 0, 0], ["F", "3d", 0.5, 0, 0]], "relaxed_in": "r²SCAN", "starting_structure": "a calculated one from the Materials Project"}, "values": {"highest_mode_slope_cm-1_per_GPa": 15.2, "highest_mode_gruneisen_parameter": 3.2, "least_gruneisen_parameter_of_modes_from_50_cm-1": -2.8, "modes": [{"frequency_cm-1": 134, "symmetry": "T2u", "allowed_in": "neither Raman nor infrared", "gruneisen_parameter": -2.8, "slope_cm-1_per_GPa": -3.8, "kinetic_energy_and_motion": "F 100%"}, {"frequency_cm-1": 198, "symmetry": "T1u", "allowed_in": "infrared", "gruneisen_parameter": -1.6, "slope_cm-1_per_GPa": -3.2, "kinetic_energy_and_motion": "F 63%, Sc 37%"}, {"frequency_cm-1": 467, "symmetry": "T1u", "allowed_in": "infrared", "gruneisen_parameter": 3.2, "slope_cm-1_per_GPa": 15.2, "kinetic_energy_and_motion": "F 81%, Sc 19%; stretches Sc–F"}], "bulk_modulus_GPa": 99}, "measured": ["The measured highest infrared-active phonon that isn't an LO mode is 520 cm⁻¹, by infrared absorption (Piskunov et al., Physical Review B, 2016).", "A measured frequency includes anharmonicity, which a harmonic one leaves out, and a mode that the measurement doesn't see can lie higher.", "Measured: bulk modulus 61 GPa (290 K, neutron powder diffraction).", "Measured: bulk modulus 60 GPa (powder, high-pressure diffraction in silicone oil)."], "ground_state": {"method": "r²SCAN", "program": "dft", "energy_above_hull_meV_per_atom": 0, "magnetic_order": "none"}, "notes_on_the_results": {"notes": ["Its harmonic spectrum, by frozen waves, leaves it unsettled whether any mode is imaginary. The lowest came out at 16i cm⁻¹ at q = (1/2, 1/2, 1/3).", "The remaining notes are on the crystal's structure and ground state.", "The crystal's relaxation began in space group R32 with 4 atoms in the primitive cell, and ended within 0.03 Å of the higher symmetry of space group Pm-3m."]}, "run_times": {"this_property": ["r²SCAN relaxation in a fixed cell, 3 runs (4 atoms, 9×9×9 k-mesh, 1 step): 5 s each on 4 vCPUs (AMD EPYC), summing to 15 s.", "r²SCAN DFPT Γ-point phonons with their ground state, 3 runs (4 atoms, 128 k-points): 13 to 14 s each on 4 vCPUs (Intel Xeon), summing to 40 s.", "Together these used 3.7 vCPU-minutes."]}}